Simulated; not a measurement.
{"formula": "Sr3La", "space_group": "P6_3/mmc", "property": "relaxed structure and formation energy", "method": {"name": "r²SCAN", "program": "dft", "known_error": "On alloys and other crystals with few anions or none in our tests, it missed measured formation enthalpies by 0.05 eV per atom and volumes by 1.5% on average. Its competing phases and elements may have used any of our builds. Put on one zero, their energies agreed within 0.13 meV per atom in nine of ten, but about one magnetic run in fifty ended in another state."}, "notes": ["A learned potential took the relaxation's first steps, and DFT finished it. No distortion of lower symmetry was looked for, except any that an order of spins or orbitals brings, so the crystal may be unstable against one.", "The hull is built from a list of measured and predicted phases of these elements, in the same method. Most of those were relaxed by a learned potential and then loosely by DFT, which in a few left the potential's cell as it was.", "The states at the Fermi level are averaged over about 0.1 eV.", "r²SCAN can give a metal moments that are too large, or that the real one lacks, and can choose the wrong order."], "structure": {"cell": {"a": 8.354, "c": 6.737}, "sites": [["Sr", "6h", 0.8299, 0.6598, 0.25], ["La", "2c", "1/3", "2/3", 0.25]], "relaxed_in": "r²SCAN", "before_relaxation": {"source": "a guess, made by putting other elements into a known structure and scaling its cell", "space_group": "P6_3/mmc", "cell": {"a": 8.29, "c": 6.757}, "sites": [["Sr", "6h", 0.8321, 0.6642, 0.25], ["La", "2c", "1/3", "2/3", 0.25]]}}, "values": {"formation_energy_eV_per_atom": 0.103, "energy_above_hull_meV_per_atom": 103, "cohesive_energy_eV_per_atom": 2.23, "band_gap_eV": 0.0, "states_at_fermi_level_per_eV_per_atom": 1.41, "unenhanced_sommerfeld_coefficient_mJ_per_K2_per_mol_of_atoms": 3.32, "density_g_per_cm3": 3.28, "volume_Å3_per_atom": 50.89, "magnetic_order": "ferromagnetic", "kind_of_order_is_decided_in_this_method": true, "net_moment_μB_per_formula_unit": 1.11, "dimensions_of_bonding": 3, "is_polar": false, "nearest_neighbours_Å": {"Sr–Sr": 4.09, "Sr–La": 4.11}, "neighbours": {"Sr": "8 Sr (2 at 4.09, 4 at 4.17 and 2 at 4.26 Å) and 4 La (2 at 4.11 and 2 at 4.18 Å) [anticuboctahedron]", "La": "12 Sr (6 at 4.11 and 6 at 4.18 Å) [anticuboctahedron]"}, "lowest_mixture_of_other_formulas": [{"formula": "Sr", "share_of_atoms": 0.75}, {"formula": "La", "share_of_atoms": 0.25}], "energy_above_that_mixture_meV_per_atom": 103}, "notes_on_the_results": {"notes": ["The formation energy is relative to fcc Sr (ferromagnetic in r²SCAN, unlike the real metal; the moments lower that metal by about 8 meV per Sr atom) and double hcp La.", "Another structure of this formula, one from the Materials Project in space group Fm-3m, lies 21 meV per atom above the crystal."]}, "run_times": {"relaxation_and_ground_state": ["The learned potential PET-MAD, first guess at the structure, which DFT may not use (8 atoms): 18 s on 4 vCPUs (AMD EPYC).", "r²SCAN single point, 5 runs (8 atoms): from 15 s (150 k-points, light settings) to 71 s (6×6×6 k-mesh, spin-polarised, light settings) on 4 vCPUs (Intel Xeon), summing to 3.8 min.", "r²SCAN single point, 3 runs (16 atoms, 108 k-points, spin-polarised, light settings): 25 to 84 s each on 16 vCPUs, summing to 2.8 min.", "r²SCAN relaxation, 6 runs (spin-polarised): from 18 s (8 atoms, 288 k-points, 3 steps) to 96 s (16 atoms, 45 k-points, 9 steps) on 16 vCPUs, summing to 4.6 min.", "r²SCAN single point with band energies (8 atoms, 288 k-points, bands at 68 k-points, spin-polarised): 43 s on 16 vCPUs (AMD EPYC).", "Together these used 2.4 vCPU-hours."]}}